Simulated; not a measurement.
{"formula": "ZnNiCrO(PO4)2", "space_group": "Pnma", "property": "effective masses", "method": {"name": "r²SCAN+U without spin–orbit coupling or phonons, as the bare bands' conductivity masses, averaged over each edge's carriers at 300 K", "program": "The DFT code and BoltzTraP2 26.3.1"}, "notes": ["A carrier's mass is the harmonic mean over directions.", "The distance to the next band is the least at one k-point, among the states within 0.1 eV of the edge.", "A density-of-states mass is that of one band with both spins which would hold as many carriers.", "The moments are held in their order, which a real crystal may have lost at 300 K. Another order, even of nearly the same energy, can halve or double a heavy mass.", "Values are capped at 50 mₑ. A heavier mass is only rough, and the interpolation's noise can make it far too light.", "These masses can depend strongly on the U, and with the same U two codes differed by a quarter in one of our tests. Real carriers in such a crystal may hop as small polarons, which are left out.", "The remaining notes are on the crystal's structure and ground state.", "In our tests on oxides, the gap in r²SCAN with a U missed measured ones by 0.5 eV on average, and was about as often too wide as too narrow.", "r²SCAN+U can choose the wrong magnetic order, or give one to a crystal that really has none."], "caution": "Some of these results are doubtful; see the notes after them.", "values": {"electron_mass_mₑ": 11, "electron_masses_by_direction_mₑ": {"along b": 4.8, "along c": 19, "along a": "over 50"}, "electron_density_of_states_mass_mₑ": 5.9, "effective_density_of_conduction_states_at_300_K_per_cm3": 3.6e+20, "conduction_bottom_at": "Γ", "distance_to_the_next_conduction_band_of_its_spin_eV": 0.0, "distance_to_the_conduction_bottom_of_the_other_spin_eV": 1.76, "hole_mass_mₑ": 4.7, "hole_masses_by_direction_mₑ": {"along b": 1.8, "along c": 15, "along a": 37}, "hole_density_of_states_mass_mₑ": 4.2, "effective_density_of_valence_states_at_300_K_per_cm3": 2.2e+20, "valence_top_at": "Γ", "distance_to_the_next_valence_band_of_its_spin_eV": 0.0, "distance_to_the_valence_top_of_the_other_spin_eV": 0.45}, "structure": {"cell": {"a": 13.885, "b": 6.168, "c": 7.355}, "sites": [["Zn", "4c", 0.222, 0.25, 0.0677], ["Ni", "4a", 0, 0, 0], ["Cr", "4c", 0.1158, 0.25, 0.6456], ["P", "4c", 0.3031, 0.25, 0.6175], ["P", "4c", 0.4322, 0.25, 0.1485], ["O", "4c", 0.0135, 0.25, 0.4882], ["O", "4c", 0.0531, 0.25, 0.8478], ["O", "4c", 0.2258, 0.25, 0.4681], ["O", "4c", 0.2388, 0.25, 0.7936], ["O", "4c", 0.4757, 0.25, 0.3377], ["O", "8d", 0.1378, 0.5602, 0.6233], ["O", "8d", 0.1391, 0.536, 0.1111]], "relaxed_in": "r²SCAN+U (U = 2.4 eV on Ni and 1 eV on Cr)", "starting_structure": "a calculated one from the Materials Project"}, "ground_state": {"method": "r²SCAN+U", "program": "dft", "energy_above_hull_meV_per_atom": 53, "magnetic_order": "ferrimagnetic"}, "notes_on_the_results": {"notes": ["Electrons, whose edge lies at Γ: 4.75 mₑ along b, 19.0 along c and 130 along a, with a harmonic mean of 11.1. Their density-of-states mass, that of one band with both spins which would hold as many carriers as all their valleys do, is 5.87 mₑ. At the edge's own wavevector, the next band of its spin lies 0.02 eV higher. Among the states within 0.1 eV of the edge, that vertical distance falls to zero. The other spin's edge lies about 1.76 eV higher.", "The gap of these bands, 0.91 eV, is well under HSE06's, 2.46, but HSE06 can overstate the gaps of such compounds, so either may be the nearer."], "on_the_method": {"known_error": "We have no test on magnets or on bands as narrow as its electrons' and holes', whose masses depend strongly on the functional and the U, and whose real carriers often hop as small polarons."}}, "run_times": {"this_property": ["r²SCAN+U single point with band energies, 7 runs (56 atoms, 64 k-points, spin-polarised): from 1.7 min (bands at 24 k-points) to 6.3 min (bands at 160 k-points) on 16 vCPUs (Intel Xeon), summing to 29 min.", "BoltzTraP2, band interpolation and Boltzmann transport (56 atoms, 12 bands, 229 irreducible k-points): 5 s on 4 vCPUs (AMD EPYC).", "Together these used 7.6 vCPU-hours."]}}